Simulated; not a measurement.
{"series": "A molecule parts over two of the surface's atoms (the etchant: HF; the surface: hydroxylated monoclinic HfO₂(001), with 7.6 bridging OH per nm²; the atoms to which its halves are drawn: Hf and OH)", "what_changes": "the proton's relay", "about": "These values are gathered from the members' own records, and the series may have further members that aren't given here. A pair of members is compared in the methods that have both. The methods disagree on it if two put it in opposite orders, each by more than any stated margin, and it's otherwise too close to tell if one is within that margin. Signs are counted likewise. A percentage is null where the mean size is within the margin. Agreement between methods doesn't show that they're right.", "quantities": [{"quantity": "the barrier from the lowest earlier minimum on the surface to the saddle, in eV", "methods_and_checks": ["Plane-wave PAW DFT on slabs in the DFT code, with no zero-point terms. A learned potential proposed the structures, r²SCAN+rVV10 converged them, and any other method is a single point on those. This sort of step hasn't been checked against measurements. Where 17 saddles from the same search were set against experiments, mostly for small molecules on silicon and metals, r²SCAN+rVV10's energy from the gas was off by 0.38 eV on average (70% of their mean size), and too low in 16. RPBE has no dispersion term, so can put a state that dispersion binds, as it does a large adsorbed molecule, far too high. The methods' agreement is therefore also counted without it."], "members": [{"member": "HF", "note": "A path with no barrier was found."}, {"member": "H₂O", "note": "Its own record lists a doubt. It counts from the gas bound at another site.", "r²SCAN+rVV10": 0.15, "HSE06-D3(BJ)": 0.15, "rev-vdW-DF2": 0.1, "RPBE": -0.06, "ωB97M-V": 0.16}, {"member": "NH₃", "note": "Only a later part of the step has a saddle."}, {"member": "none", "note": "Its own record lists a doubt. It counts from the gas bound at another site. DFT also found a path with no barrier, whose end or products lie higher.", "r²SCAN+rVV10": 0.29, "HSE06-D3(BJ)": 0.28, "rev-vdW-DF2": 0.3, "RPBE": 0.31, "ωB97M-V": 0.36}], "agreement": {"margin": 0.03, "all methods but RPBE": {"on_each_member's_sign": {"agree": 2, "disagree": 0}, "on_each_pair's_order": {"agree": 1, "disagree": 0}}, "all methods": {"on_each_member's_sign": {"agree": 1, "disagree": 1}, "on_each_pair's_order": {"agree": 1, "disagree": 0}}, "HSE06-D3(BJ) against r²SCAN+rVV10": {"on_each_member's_sign": {"agree": 2, "disagree": 0}, "on_each_pair's_order": {"agree": 1, "disagree": 0}, "mean_difference": -0.005, "mean_absolute_difference_as_percent_of_the_mean_size": 2.3, "mean_absolute_difference_in_changes_between_members_as_percent_of_their_mean_size": 7.1}, "rev-vdW-DF2 against r²SCAN+rVV10": {"on_each_member's_sign": {"agree": 2, "disagree": 0}, "on_each_pair's_order": {"agree": 1, "disagree": 0}, "mean_difference": -0.02, "mean_absolute_difference_as_percent_of_the_mean_size": 13.6, "mean_absolute_difference_in_changes_between_members_as_percent_of_their_mean_size": 42.9}, "ωB97M-V against r²SCAN+rVV10": {"on_each_member's_sign": {"agree": 2, "disagree": 0}, "on_each_pair's_order": {"agree": 1, "disagree": 0}, "mean_difference": 0.04, "mean_absolute_difference_as_percent_of_the_mean_size": 18.2, "mean_absolute_difference_in_changes_between_members_as_percent_of_their_mean_size": 42.9}, "RPBE against r²SCAN+rVV10": {"on_each_member's_sign": {"agree": 1, "disagree": 1}, "on_each_pair's_order": {"agree": 1, "disagree": 0}, "mean_difference": -0.095, "mean_absolute_difference_as_percent_of_the_mean_size": 52.3, "mean_absolute_difference_in_changes_between_members_as_percent_of_their_mean_size": 164.3}}}, {"quantity": "the largest rise on the whole way from the reactants to the products, any desorption included, in eV", "methods_and_checks": ["Plane-wave PAW DFT on slabs in the DFT code, with no zero-point terms. A learned potential proposed the structures, r²SCAN+rVV10 converged them, and any other method is a single point on those. This sort of step hasn't been checked against measurements. Where 17 saddles from the same search were set against experiments, mostly for small molecules on silicon and metals, r²SCAN+rVV10's energy from the gas was off by 0.38 eV on average (70% of their mean size), and too low in 16. RPBE has no dispersion term, so can put a state that dispersion binds, as it does a large adsorbed molecule, far too high. The methods' agreement is therefore also counted without it."], "members": [{"member": "HF", "note": "A path with no barrier was found. The rise from the adsorbed complex is unknown."}, {"member": "H₂O", "note": "Its own record lists a doubt. It includes the relay's own desorption. In r²SCAN+rVV10 its surface after the step lies 0.66 eV above the lowest product found, so a better way to the gas may need up to that much less.", "r²SCAN+rVV10": 1.98, "HSE06-D3(BJ)": 1.76, "rev-vdW-DF2": 1.67, "RPBE": 0.61, "ωB97M-V": 1.89}, {"member": "NH₃", "note": "Only a later part of the step has a saddle."}, {"member": "none", "note": "Its own record lists a doubt. DFT also found a path with no barrier, whose end or products lie higher. In r²SCAN+rVV10 its surface after the step lies 0.23 eV above the lowest product found, so a better way to the gas may need up to that much less. Once what leaves is taken away, F121 moves by 1.6 Å and bonds to Hf98. No path with both motions was calculated, and one may rise higher.", "r²SCAN+rVV10": 0.67, "HSE06-D3(BJ)": 0.6, "rev-vdW-DF2": 0.56, "RPBE": 0.31, "ωB97M-V": 0.56}], "agreement": {"margin": 0.03, "all methods but RPBE": {"on_each_member's_sign": {"agree": 2, "disagree": 0}, "on_each_pair's_order": {"agree": 1, "disagree": 0}}, "all methods": {"on_each_member's_sign": {"agree": 2, "disagree": 0}, "on_each_pair's_order": {"agree": 1, "disagree": 0}}, "HSE06-D3(BJ) against r²SCAN+rVV10": {"on_each_member's_sign": {"agree": 2, "disagree": 0}, "on_each_pair's_order": {"agree": 1, "disagree": 0}, "mean_difference": -0.145, "mean_absolute_difference_as_percent_of_the_mean_size": 10.9, "mean_absolute_difference_in_changes_between_members_as_percent_of_their_mean_size": 11.5}, "rev-vdW-DF2 against r²SCAN+rVV10": {"on_each_member's_sign": {"agree": 2, "disagree": 0}, "on_each_pair's_order": {"agree": 1, "disagree": 0}, "mean_difference": -0.21, "mean_absolute_difference_as_percent_of_the_mean_size": 15.8, "mean_absolute_difference_in_changes_between_members_as_percent_of_their_mean_size": 15.3}, "ωB97M-V against r²SCAN+rVV10": {"on_each_member's_sign": {"agree": 2, "disagree": 0}, "on_each_pair's_order": {"agree": 1, "disagree": 0}, "mean_difference": -0.1, "mean_absolute_difference_as_percent_of_the_mean_size": 7.5, "mean_absolute_difference_in_changes_between_members_as_percent_of_their_mean_size": 1.5}, "RPBE against r²SCAN+rVV10": {"on_each_member's_sign": {"agree": 2, "disagree": 0}, "on_each_pair's_order": {"agree": 1, "disagree": 0}, "mean_difference": -0.865, "mean_absolute_difference_as_percent_of_the_mean_size": 65.3, "mean_absolute_difference_in_changes_between_members_as_percent_of_their_mean_size": 77.1}}}, {"quantity": "the saddle's energy from the gas, in eV", "methods_and_checks": ["Plane-wave PAW DFT on slabs in the DFT code, with no zero-point terms. A learned potential proposed the structures, r²SCAN+rVV10 converged them, and any other method is a single point on those. This sort of step hasn't been checked against measurements. Where 17 saddles from the same search were set against experiments, mostly for small molecules on silicon and metals, r²SCAN+rVV10's energy from the gas was off by 0.38 eV on average (70% of their mean size), and too low in 16. RPBE has no dispersion term, so can put a state that dispersion binds, as it does a large adsorbed molecule, far too high. The methods' agreement is therefore also counted without it."], "members": [{"member": "HF", "note": "A path with no barrier was found."}, {"member": "H₂O", "note": "Its own record lists a doubt.", "r²SCAN+rVV10": -1.58, "HSE06-D3(BJ)": -1.33, "rev-vdW-DF2": -1.37, "RPBE": -0.58, "ωB97M-V": -1.33}, {"member": "NH₃", "note": "Only a later part of the step has a saddle."}, {"member": "none", "note": "Its own record lists a doubt. DFT also found a path with no barrier, whose end or products lie higher.", "r²SCAN+rVV10": -0.5, "HSE06-D3(BJ)": -0.35, "rev-vdW-DF2": -0.38, "RPBE": 0.07, "ωB97M-V": -0.35}], "agreement": {"margin": 0.03, "all methods but RPBE": {"on_each_member's_sign": {"agree": 2, "disagree": 0}, "on_each_pair's_order": {"agree": 1, "disagree": 0}}, "all methods": {"on_each_member's_sign": {"agree": 1, "disagree": 1}, "on_each_pair's_order": {"agree": 1, "disagree": 0}}, "HSE06-D3(BJ) against r²SCAN+rVV10": {"on_each_member's_sign": {"agree": 2, "disagree": 0}, "on_each_pair's_order": {"agree": 1, "disagree": 0}, "mean_difference": 0.2, "mean_absolute_difference_as_percent_of_the_mean_size": 19.2, "mean_absolute_difference_in_changes_between_members_as_percent_of_their_mean_size": 9.3}, "rev-vdW-DF2 against r²SCAN+rVV10": {"on_each_member's_sign": {"agree": 2, "disagree": 0}, "on_each_pair's_order": {"agree": 1, "disagree": 0}, "mean_difference": 0.165, "mean_absolute_difference_as_percent_of_the_mean_size": 15.9, "mean_absolute_difference_in_changes_between_members_as_percent_of_their_mean_size": 8.3}, "ωB97M-V against r²SCAN+rVV10": {"on_each_member's_sign": {"agree": 2, "disagree": 0}, "on_each_pair's_order": {"agree": 1, "disagree": 0}, "mean_difference": 0.2, "mean_absolute_difference_as_percent_of_the_mean_size": 19.2, "mean_absolute_difference_in_changes_between_members_as_percent_of_their_mean_size": 9.3}, "RPBE against r²SCAN+rVV10": {"on_each_member's_sign": {"agree": 1, "disagree": 1}, "on_each_pair's_order": {"agree": 1, "disagree": 0}, "mean_difference": 0.785, "mean_absolute_difference_as_percent_of_the_mean_size": 75.5, "mean_absolute_difference_in_changes_between_members_as_percent_of_their_mean_size": 39.8}}}, {"quantity": "the adsorption energy, in eV"}, {"quantity": "the reaction energy, in eV", "methods_and_checks": ["Plane-wave PAW DFT on slabs in the DFT code, with no zero-point terms. A learned potential proposed the structures, r²SCAN+rVV10 converged them, and any other method is a single point on those. This sort of step hasn't been checked against measurements. Where 17 saddles from the same search were set against experiments, mostly for small molecules on silicon and metals, r²SCAN+rVV10's energy from the gas was off by 0.38 eV on average (70% of their mean size), and too low in 16. RPBE has no dispersion term, so can put a state that dispersion binds, as it does a large adsorbed molecule, far too high. The methods' agreement is therefore also counted without it. A relay comes back unchanged, so it can't change this energy. Any differences here only show which forms of the surface and the product each case's search found."], "members": [{"member": "HF", "note": "It's to the lowest product found. The path's own is +0.20 eV in r²SCAN+rVV10.", "r²SCAN+rVV10": -0.46, "HSE06-D3(BJ)": -0.4, "rev-vdW-DF2": -0.43, "RPBE": -0.57, "ωB97M-V": -0.44}, {"member": "H₂O", "note": "Its own record lists a doubt. It's to the lowest product found, which is at another bond or site than the path. The path's own is +0.20 eV in r²SCAN+rVV10. The lowest product also has Hf98–O113 formed, and Hf97–O113 parted, which its energy includes.", "r²SCAN+rVV10": -0.47, "HSE06-D3(BJ)": -0.4, "rev-vdW-DF2": -0.44, "RPBE": -0.57, "ωB97M-V": -0.44}, {"member": "NH₃", "note": "Its own record lists a doubt. It's to the lowest product found, which is at another bond or site than the path. The path's own is +0.49 eV in r²SCAN+rVV10.", "r²SCAN+rVV10": -0.47, "HSE06-D3(BJ)": -0.4, "rev-vdW-DF2": -0.44, "RPBE": -0.57, "ωB97M-V": -0.44}, {"member": "none", "note": "Its own record lists a doubt. It's to the lowest product found, which is at another bond or site than the path. The path's own is -0.24 eV in r²SCAN+rVV10.", "r²SCAN+rVV10": -0.46, "HSE06-D3(BJ)": -0.4, "rev-vdW-DF2": -0.43, "RPBE": -0.57, "ωB97M-V": -0.44}], "agreement": {"margin": 0.03, "all methods but RPBE": {"on_each_member's_sign": {"agree": 4, "disagree": 0}, "on_each_pair's_order": {"agree": 0, "disagree": 0, "too_close_to_tell": 6}}, "all methods": {"on_each_member's_sign": {"agree": 4, "disagree": 0}, "on_each_pair's_order": {"agree": 0, "disagree": 0, "too_close_to_tell": 6}}, "HSE06-D3(BJ) against r²SCAN+rVV10": {"on_each_member's_sign": {"agree": 4, "disagree": 0}, "on_each_pair's_order": {"agree": 0, "disagree": 0, "too_close_to_tell": 6}, "mean_difference": 0.065, "mean_absolute_difference_as_percent_of_the_mean_size": 14.0, "mean_absolute_difference_in_changes_between_members_as_percent_of_their_mean_size": null}, "rev-vdW-DF2 against r²SCAN+rVV10": {"on_each_member's_sign": {"agree": 4, "disagree": 0}, "on_each_pair's_order": {"agree": 0, "disagree": 0, "too_close_to_tell": 6}, "mean_difference": 0.03, "mean_absolute_difference_as_percent_of_the_mean_size": 6.5, "mean_absolute_difference_in_changes_between_members_as_percent_of_their_mean_size": null}, "ωB97M-V against r²SCAN+rVV10": {"on_each_member's_sign": {"agree": 4, "disagree": 0}, "on_each_pair's_order": {"agree": 0, "disagree": 0, "too_close_to_tell": 6}, "mean_difference": 0.025, "mean_absolute_difference_as_percent_of_the_mean_size": 5.4, "mean_absolute_difference_in_changes_between_members_as_percent_of_their_mean_size": null}, "RPBE against r²SCAN+rVV10": {"on_each_member's_sign": {"agree": 4, "disagree": 0}, "on_each_pair's_order": {"agree": 0, "disagree": 0, "too_close_to_tell": 6}, "mean_difference": -0.105, "mean_absolute_difference_as_percent_of_the_mean_size": 22.6, "mean_absolute_difference_in_changes_between_members_as_percent_of_their_mean_size": null}}}]}